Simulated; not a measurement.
{"formula": "CuMg14MnO16", "space_group": "P4/mmm", "property": "magnetocrystalline anisotropy and orbital moments", "method": {"name": "r²SCAN with spin–orbit coupling, by second variation with a local stand-in for r²SCAN's exchange–correlation kernel in the spins' response", "program": "dft", "known_error": "On 20 ferromagnetic metals in our tests, given their measured structures and orders, it had the measured easy direction for 15 and the anisotropy constant within a factor of two for 10, but another order can reverse its sign."}, "notes": ["These values belong to the calculated collinear order, which may well not be the real one, and another order would have others.", "The finest k-mesh has 1,800 points, with 166 empty bands and a smearing of 0.1 eV.", "An element's sites are numbered as they come in the structure.", "The remaining notes are on the crystal's structure and ground state.", "r²SCAN binds monovalent Cu in oxides too weakly against divalent Cu and the metal, by about 0.1 eV for each Cu atom in our test against measurement. So it makes Cu₂O unstable against CuO and Cu, though the real one is stable.", "r²SCAN+U can choose the wrong magnetic order, or give one to a crystal that really has none."], "caution": "The crystal's structure or ground state is in some doubt; see the notes after the results.", "structure": {"cell": {"a": 8.48, "c": 4.185}, "sites": [["Cu", "1a", 0, 0, 0], ["Mg", "2f", 0, 0.5, 0], ["Mg", "4j", 0.2469, 0.2469, 0], ["Mg", "4m", 0.2491, 0, 0.5], ["Mg", "4o", 0.2459, 0.5, 0.5], ["Mn", "1c", 0.5, 0.5, 0], ["O", "1b", 0, 0, 0.5], ["O", "1d", 0.5, 0.5, 0.5], ["O", "2e", 0, 0.5, 0.5], ["O", "4k", 0.2502, 0.2502, 0.5], ["O", "4l", 0.2576, 0, 0], ["O", "4n", 0.2473, 0.5, 0]], "relaxed_in": "r²SCAN+U (U = 1.7 eV on Mn)", "starting_structure": "a calculated one from the Materials Project"}, "values": {"anisotropy_constant_MJ_per_m3": null}, "ground_state": {"method": "r²SCAN+U", "program": "dft", "energy_above_hull_meV_per_atom": 38, "magnetic_order": "ferromagnetic", "kind_of_order_is_decided_in_this_method": false}, "notes_on_the_results": {"notes": ["None of the figures below is given as a value, since it is an oxide or a halide that comes out as a metal, which is often false and then spoils the anisotropy.", "Spin–orbit coupling is added to the collinear state by second variation. In r²SCAN the spin moments within atomic spheres are Cu 0.47, Mn 3.91, O1 0.10, O2 0.03, O6 0.05 μB. This calculation leaves out the U, so its moments and gap differ from the ground state's. The net spin moment gives μ₀M = 0.21 T. The magnetic atoms are taken to be those of Cu and Mn.", "The easy axis comes out as c. Spins at right angles to it, along a, cost 0.0080 meV per magnetic atom more, so K = 0.0085 MJ/m³, to within about 0.0161 from the k-points and their smearing.", "Orbital moments within atomic spheres, in second variation, with the spins along c and then along a, and positive where parallel to the atom's spin: Cu 0.004 and 0.059; Mn 0.001 and −0.010; O1 0.000 and −0.003 μB.", "The remaining notes are on the crystal's structure and ground state.", "The magnetic order is undecided, since the lowest states are too close to rank with confidence.", "The ground state's Fermi level lies about 1.0 eV below a gap of about 2.0 eV, with 1 hole between them for every 32 atoms.", "The crystal comes out as a metal with its U, which suits insulators: a U favours moments, and an order of charges or orbitals that would open a gap can be missed."]}, "run_times": {"this_property": ["r²SCAN single point with force-theorem magnetic anisotropy, 2 runs (32 atoms, 225 k-points, spin-polarised): 2.1 min and 9.6 min (1,800-point k-mesh for the non-self-consistent bands) on 16 vCPUs (Intel Xeon).", "pymatgen, Ewald sums of magnetic dipoles: 2 s on 4 vCPUs (AMD EPYC).", "Together these used 3.1 vCPU-hours."]}}